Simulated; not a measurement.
{"formula": "BaZrTeO6", "space_group": "P-31c", "property": "Seebeck coefficient against doping and temperature", "of": {"carriers": "electrons"}, "method": {"name": "Boltzmann equation at a constant relaxation time, on HSE06's bands with spin–orbit coupling, as our own script fitted them to its levels and r²SCAN's", "program": "The DFT code and BoltzTraP2 26.3.1", "known_error": "In our only tests with gaps over 1 eV in r²SCAN, on three oxides and TiCoSb, whose gaps reach 2.2 eV, it fell short of all 14 measured coefficients, typically by a third. Our checks add no k-points between the lines that a note describes, so a value can occasionally be off by several times what they show, above all where many bands cross near an edge, as in a supercell."}, "notes": ["Each mass is that of one parabolic band with as many electrons and the same conductivity or Seebeck coefficient.", "While one sign of carrier conducts, the coefficient depends on how the relaxation time changes with energy, and not on its length. The second set of values has scattering in proportion to the density of states, which in doped crystals missed measurements by more, nearly always falling short, and sometimes had the wrong sign.", "Doping only moves the Fermi level in the static crystal's bands, which is crude at 10²¹ per cm³. Phonon drag and polarons are left out, and whether the crystal can be so doped or so heated isn't calculated.", "The remaining notes are on the crystal's structure and ground state.", "The gap in r²SCAN is typically 20 to 30% too narrow, by our tests."], "caution": "Some of these results are doubtful; see the notes after them.", "structure": {"cell": {"a": 5.452, "c": 11.33}, "sites": [["Ba", "2b", 0, 0, 0], ["Zr", "2c", "1/3", "2/3", 0.25], ["Te", "2d", "2/3", "1/3", 0.25], ["O", "12i", 0.0236, 0.3977, 0.6527]], "relaxed_in": "r²SCAN", "starting_structure": "a calculated one from the Alexandria database"}, "values": {"net_doping_per_cm3": [1e+18, 1e+19, 1e+20, 1e+21], "seebeck_coefficient_microvolt_per_K": {"300 K": [-485, -291, -130, -33], "600 K": [-595, -398, -213, -64], "900 K": [-652, -454, -261, -89]}, "seebeck_coefficient_with_scattering_by_density_of_states_microvolt_per_K": {"300 K": [-421, -227, -64, -26], "600 K": [-520, -324, -145, -47], "900 K": [-586, -388, -201, -63]}, "seebeck_coefficient_by_axis_microvolt_per_K": {"a": {"300 K": [-489, -295, -134, -34], "600 K": [-600, -403, -217, -65], "900 K": [-655, -457, -264, -90]}, "c": {"300 K": [-445, -249, -65, null], "600 K": [-510, -312, -114, null], "900 K": [-548, -349, -150, null]}}, "conductivity_over_relaxation_time_1e18_per_ohm_m_s": {"300 K": [0.037, 0.36, 3.4, 24], "600 K": [0.032, 0.32, 3.0, 23], "900 K": [0.028, 0.28, 2.7, 22]}, "conductivity_over_relaxation_time_by_axis_1e18_per_ohm_m_s": {"a": {"300 K": [0.051, 0.5, 4.8, 36], "600 K": [0.045, 0.45, 4.3, 35], "900 K": [0.041, 0.41, 4.0, 33]}, "c": {"300 K": [0.0093, 0.089, 0.59, null], "600 K": [0.0048, 0.047, 0.35, null], "900 K": [0.0027, 0.027, 0.22, null]}}, "fermi_level_above_the_conduction_band_bottom_eV": {"300 K": [-0.08, -0.02, 0.07, 0.28], "600 K": [-0.22, -0.1, 0.03, 0.27], "900 K": [-0.39, -0.21, -0.02, 0.26]}, "conductivity_mass_in_electron_masses": {"300 K": [0.77, 0.77, 0.84, 1.2], "600 K": [0.89, 0.89, 0.94, 1.2], "900 K": [1.0, 1.0, 1.0, 1.3]}, "seebeck_mass_in_electron_masses": {"300 K": [0.94, 0.95, 1.1, 1.1], "600 K": [1.1, 1.1, 1.2, 1.1], "900 K": [1.1, 1.1, 1.1, 1.1]}, "highest_power_factor_over_relaxation_time_1e10_W_per_m_K2_s": {"300 K": 6.0, "600 K": 16, "900 K": 24}, "doping_at_that_power_factor_per_cm3": {"300 K": 2e+20, "600 K": 3e+20, "900 K": 4e+20}, "seebeck_coefficient_at_that_power_factor_microvolt_per_K": {"300 K": -95, "600 K": -144, "900 K": -163}, "with_a_coefficient_of_at_least_100_microvolt_per_K": {"highest_power_factor_over_relaxation_time_1e10_W_per_m_K2_s": {"300 K": 6.0}, "doping_at_that_power_factor_per_cm3": {"300 K": 2e+20}, "seebeck_coefficient_at_that_power_factor_microvolt_per_K": {"300 K": -101}}, "gap_of_these_bands_eV": 4.61}, "ground_state": {"method": "r²SCAN", "program": "dft", "energy_above_hull_meV_per_atom": 12, "magnetic_order": "none"}, "notes_on_the_results": {"notes": ["The bands are r²SCAN's, corrected by a fit to HSE06's own levels at 36 k-points. Near the edges the fit misses a point that is left out of it by about 2 meV, on average.", "The bands have a gap of 4.61 eV, against a gap of 3.51 eV in r²SCAN with spin–orbit coupling.", "Within 0.3 eV of their bottom, the conduction bands have minima at Γ (one valley).", "The sums count the calculated bands' states within 1.2 eV of the band edges, with BoltzTraP2's limit on the Fermi function's argument (fd._FD_XMAX) set to 60. For the second set, our script finds the mean squared velocity at each energy in bins of 0.005 meV, on up to eight randomly shifted k-meshes.", "BoltzTraP2 interpolated the bands from 109 k-points that symmetry leaves distinct, and misses further points near the edges by about 3 meV. The crystal's lattice planes lie up to 11.3 Å apart, so each k-point near a band edge was put on a line of 16 across the zone, at right angles to those planes. As a check, the sums were repeated with lines of half as many, and with a Fourier series that is smoother from one line to the next, each time with other random shifts. That changes the given tables of Seebeck coefficients and conductivities by 5% or less, with a coefficient's size taken as at least 86 μV/K and at most 500. The values along an axis are null wherever it conducts under 2% as well as the best, since the fit's errors of a few meV can exceed the bands' own dispersion along it.", "The values without an axis are for grains of all orientations side by side. It can conduct under 5% as well along c as it does at best, so the coefficient there is of little use.", "The highest power factor is sought among the dopings of 10¹⁷ to 10²¹ per cm³ that give the coefficient the carriers' own sign, and leave the Fermi level within 0.5 eV of the gap. At 300 K its coefficient is under 100 μV/K in size, so the carriers' own conduction of heat would leave a poor thermoelectric."]}, "run_times": {"this_property": ["r²SCAN+SOC single point with band energies, 3 runs (18 atoms, 48 k-points): from 10 s (bands at 6 k-points) to 20 s (bands at 39 k-points) on 16 vCPUs (AMD EPYC), summing to 47 s.", "Gaussian-process model of a hybrid's correction to the bands, 3 runs: 2 to 3 s each on 4 vCPUs (AMD EPYC), summing to 7 s.", "HSE06+SOC single point with band energies, 3 runs (18 atoms, 18 k-points, light settings): from 77 s to 89 s (both of those: bands at 9 k-points) on 32 vCPUs, summing to 4.2 min.", "r²SCAN+SOC single point with band energies (18 atoms, 48 k-points, bands at 80 k-points): 63 s on 16 vCPUs (Intel Xeon).", "BoltzTraP2, band interpolation and Boltzmann transport, 3 runs (18 atoms, 18 bands): from 28 s (57 irreducible k-points) to 31 s (109 irreducible k-points) on 4 vCPUs (AMD EPYC), summing to 87 s.", "BoltzTraP2, band interpolation and search for valleys (18 atoms, 18 bands, 35 irreducible k-points): 3 s on 4 vCPUs (AMD EPYC).", "Together these used 2.8 vCPU-hours."]}}